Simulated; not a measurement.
{"formula": "HfZrC2", "space_group": "P4/mmm", "property": "optical response and colour of a metal", "method": {"name": "r²SCAN", "program": "dft", "known_error": "In our tests on 21 metals, its reflectance near 633 nm missed the measured one by 4 percentage points in the median, but by 19 to 28 in copper, TiN and AuAl₂, and in an earlier test by 38 in VN."}, "notes": ["The spectrum is that of independent particles, without local fields or spin–orbit coupling. The free electrons' damping isn't calculated, but taken as 0.1 eV. The transitions between bands are smeared by 0.1 eV, and their lifetimes, which would smooth peaks and dips, are left out.", "A reflectance is a flat surface's at normal incidence, and the colour is that of its mirror reflection in daylight. They and ε are means over polarisations. The film is free-standing and has that mean ε, and the sunlight is AM1.5G. The sphere is far smaller than the wavelength, and a value for a range is a mean over photon energy.", "The lowest plasmon is taken as the first energy at which ε₁ rises through zero with an ε₂ under 2, or under 5 if that zero is sharp. The strongest peak of energy loss can lie far higher. Over 8 eV ε₁ often grazes zero, so the plasmon can be many eV wide, and another zero could have counted. Its energy hasn't been tested against measurement."], "structure": {"cell": {"a": 3.306, "c": 4.676}, "sites": [["Hf", "1a", 0, 0, 0], ["Zr", "1d", 0.5, 0.5, 0.5], ["C", "1b", 0, 0, 0.5], ["C", "1c", 0.5, 0.5, 0]], "relaxed_in": "r²SCAN", "starting_structure": "a calculated one from the Materials Project"}, "values": {"unscreened_plasma_energy_of_free_electrons_eV": 3.31, "polarisation_of_plasmon_and_onset": "none, as they are those of the mean ε", "lowest_plasmon_eV": 16.19, "interband_onset_eV": null, "reflectance_percent": {"450 nm": 39, "550 nm": 43, "633 nm": 46, "650 nm": 46}, "permittivity_at_633_nm": {"ε1": 3.4, "ε2": 15}, "interband_ε2": {"0.5 eV": 29, "0.75 eV": 31, "1 eV": 25, "1.25 eV": 20, "1.5 eV": 17, "2 eV": 15, "3 eV": 10, "5 eV": 9.9}, "colour_CIELAB": {"L*": 72, "a*": 1, "b*": 5, "C*": 5}, "sunlight_absorbed_by_an_opaque_piece_percent": 52, "daylight_through_a_10_nm_film_percent": 33, "width_of_hyperbolic_range_eV": 0.0, "absorption_of_a_small_sphere_in_water_um2_per_um3": {"400 to 700 nm": 16, "700 to 1350 nm": 6.6}, "mean_interband_ε2_from_800_to_2500_nm": 25}, "ground_state": {"method": "r²SCAN", "program": "dft", "energy_above_hull_meV_per_atom": 5, "magnetic_order": "none"}, "notes_on_the_results": {"notes": ["The free electrons' plasma energy is 3.31 eV (3.3 across c and 3.4 along c). The mean ε₁ first rises through zero at 0.67 eV, but with an ε₂ of 35 that is too damped to count as a plasmon. The lowest zero that is sharp, or has little loss, is the plasmon at 16.19 eV.", "The mean ε₂ of the transitions between bands is already over 1 at 0.3 eV, the lowest energy that is looked at, so no onset is given. A clear window, in which it stays under 1 just above the plasmon, is looked for only where the plasmon lies under 5 eV.", "The absorption of a small sphere of it in water has no strong, clear peak between 0.5 and 5 eV, but rises to 38 μm² per μm³ by 5 eV. The sphere's plasmon needs ε₁ near −3.5 and a small ε₂.", "From 7.28 eV to 7.33 eV, ε₁ is negative for one polarisation and positive for another. But to count as hyperbolic it has to be larger in size than ε₂ in both, and no such range is 0.05 eV wide. Within that stretch it comes nearest at 7.31 eV, where ε is −0.29 + 8.7i across c and 0.27 + 8.9i along c."]}, "run_times": {"this_property": ["r²SCAN single point with independent-particle optics (4 atoms, 1,134 k-points, 27 empty bands): 4.7 min on 4 vCPUs (AMD EPYC)."]}}